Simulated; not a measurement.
{"formula": "SiO2", "space_group": "P2_13", "property": "refractive index and optical absorption", "method": {"name": "r²SCAN by independent particles, moved to HSE06's gap, without excitons, local fields, phonons or spin–orbit coupling", "program": "dft", "known_error": "In our tests on 54 crystals with direct gaps over 1.2 eV, it missed the refractive index measured below the gap by 3% on average, while Abbe numbers were about a quarter too high, and absorption near the edge was often only half the measured."}, "notes": ["The onsets share the error of HSE06's gap. In our tests on 19 crystals other than halides to which it gave over 6 eV, HSE06 missed the measured gap, mostly an edge of absorption, by 0.65 eV on average, and was usually too narrow.", "The remaining notes are on the crystal's structure and ground state.", "The gap in r²SCAN is typically 20 to 30% too narrow, by our tests."], "caution": "The crystal's structure or ground state is in some doubt; see the notes after the results.", "structure": {"cell": {"a": 7.095}, "sites": [["Si", "4a", 0.0214, 0.0214, 0.0214], ["Si", "4a", 0.2823, 0.2823, 0.2823], ["O", "4a", 0.1517, 0.1517, 0.1517], ["O", "12b", 0.0412, 0.6393, 0.6627]], "relaxed_in": "r²SCAN", "starting_structure": "a calculated one from the Alexandria database"}, "values": {"refractive_index_at_long_wavelengths": 1.45, "electronic_permittivity": 2.11, "refractive_index_at_589_nm": 1.46, "abbe_number": 91, "onset_of_direct_absorption_at_1_per_μm_eV": 9.04, "onset_above_band_gap_eV": 1.46, "onset_of_direct_absorption_at_10_per_μm_eV": 9.54, "direct_absorption_at_589_nm_per_μm": 0, "efficiency_of_an_ideal_solar_cell_0.5_μm_thick_by_direct_absorption_percent": 0.0}, "measured": ["Measured on SiO2 (α-quartz, P3121): electronic permittivity 2.4.", "Measured on SiO2 (amorphous): electronic permittivity 2.25.", "Measured on SiO2 (amorphous): refractive index 1.46 (glass).", "Measured on SiO2 (amorphous, fused silica glass): refractive index 1.458 (at 589 nm).", "Measured on SiO2 (quartz): refractive index 1.544 (at 589 nm, uniaxial crystal)."], "ground_state": {"method": "r²SCAN", "program": "dft", "energy_above_hull_meV_per_atom": 11, "magnetic_order": "none"}, "notes_on_the_results": {"notes": ["Every transition is moved up by 1.17 eV, which makes the least direct gap 7.59 eV, as in HSE06. That is also its band gap, to within 0.02 eV.", "The transition across r²SCAN's least direct gap, at Γ, is forbidden or nearly so: its Kane energy 2|p|²/m is under 0.01 eV. The first transition at that point whose mean Kane energy is 1 eV or more lies 1.71 eV higher.", "Direct absorption that is under 1 per μm, but can still matter in a thick piece, begins at the least direct gap of 7.59 eV.", "Up to 15 eV, the mean ε₂, smoothed by 0.1 eV, has peaks of 2.8 at 12.1 eV and 2.4 at 13.7 eV.", "The remaining notes are on the crystal's structure and ground state.", "The crystal lies 11 meV per atom above another structure of this formula, a measured one (COD 9005017) in space group P3_221."]}, "run_times": {"this_property": ["HSE06 single point with band energies (24 atoms, 3×3×3 k-mesh, bands at 3 k-points): 12 s on 16 vCPUs (AMD EPYC).", "r²SCAN single point with independent-particle optics (24 atoms, 54 k-points, 145 bands, k·p interpolation between the k-points): 54 s on 4 vCPUs (Intel Xeon).", "r²SCAN single point with independent-particle optics (24 atoms, 54 k-points, 1 k-point for the optics, 51 empty bands): 28 s on 4 vCPUs (Intel Xeon).", "Together these used 8.7 vCPU-minutes."]}}